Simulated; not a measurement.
{"material": "amorphous Zr₀.₆Si₀.₄O₂ on InGaAs₂", "family": "amorphous insulators on silicon, germanium and other cubic channels", "design": {"channel": "InGaAs2", "host": "Zr", "guest": "Si", "share": 0.4, "nitrogen": 0}, "what": "one periodic stack of amorphous Zr₀.₆Si₀.₄O₂ and InGaAs₂(001), with two interfaces", "formula": "Ga24In24Zr30As40O112Si20", "method": "A stack is periodic, with two abrupt interfaces on InGaAs₂(001), and has no native oxide, interlayer, hydrogen or fixed charge. Both of the channel's faces end in Ga and In. The insulator has just enough extra anions to take the electrons of the faces' cut bonds. The channel is an unstrained, ordered cell of eight atoms, and not a random alloy. The insulator was melted and quenched between the faces by the learned potential PET-MAD, with every mass set to 25 u, under restraints that keep the channel whole, its back bonds free of anions, the anions apart and the film unpolarised. Then r²SCAN relaxed it for up to about eight steps at one k-point, with the channel's inner planes held, and lined up the two sides by the potentials at their atoms. The insulator's edges are medians over 6 cells of the glass alone, which PET-MAD quenched and r²SCAN relaxed. They are from PBE0 with 1/ε∞ of exact exchange, in one snapshot of PET-MAD's zero-point and 300 K vibrations. The channel's edges are HSE06's at r²SCAN's lattice, with the valence edge raised as spin–orbit coupling raises r²SCAN's. The code is our DFT code, but for the channel's lattice and spin–orbit shift and the glass's ε∞, which are VASP's.", "check_against_measurements": {"summary": "This method failed its check, against internal photoemission from one group on 12 channels and photoemission from seven groups on silicon. Between channels, a change in the insulator's conduction edge over the channel's valence edge was 0.68 eV off (root mean square), where 0.5 was allowed and predicting no change gives 0.70. A change of insulator was 0.69 eV off for electrons, against 0.64, and 0.87 for holes, against 0.92. Without silica, both were about twice as far off as predicting no change. Against internal photoemission, the conduction edges of insulators other than silica lay 0.5 eV too low on silicon, on average, and 0.5 eV too high on germanium. Barriers for holes were 0.7 eV too high on average, and Al₂O₃'s and HfO₂'s on silicon 0.9 to 2.3 eV too high. Nine of the alloy channels weren't compared, SiGe among them. The channel's gap, which the barrier for electrons subtracts, is unchecked, as are the density, the permittivity and the bonds.", "properties": {}}, "caveats": ["The potential feels no long-range field, and it sets where the ions near the interface end up, and so the interface's dipole. Melting eight pairs again in r²SCAN moved their mean barriers by up to 0.7 eV, and the standard errors leave that out.", "A stack has a gap if r²SCAN gives it over 0.3 eV at its one k-point. The others are averaged in, and the mean is unsound if they are the majority.", "By our own rule, a cell is partly crystallised if its cations' strongest Bragg peak is over half a perfect crystal's. Glassy ones have 0.15 to 0.4 of it, and some lie between.", "The hybrid's gaps of these glasses can miss those of real films by about 2 eV either way. Silica's is 9.9 eV against a measured 8.9 (Afanas'ev and Stesmans, 2000)."], "this_stack": {"electron_barrier_ev": 3.715, "hole_barrier_ev": 2.492, "r2scan_gap_at_one_k_point_ev": 1.484}, "mean_of_all_stacks": {"electron_barrier_ev": 3.076, "hole_barrier_ev": 3.131, "percent_with_a_gap": 100.0}, "partly_crystallised": false, "strongest_bragg_peak_of_the_cations": 0.24, "mean_atom_of_the_channel_faces": {"bonds_to_insulator_anions": 2.125, "bonds_to_insulator_cations": 0.188, "bonds_along_the_face": 0.0, "share_with_under_four_bonds": 0.0}, "largest_force_left_ev_angstrom": 0.423, "quench_ps": 13.8, "structure_from_learned_potential": {"lattice_angstrom": [[11.782, 0.0, 0.0], [0.0, 11.782, 0.0], [0.0, 0.0, 33.287]], "sites_fractional": [["Ga", 0.018, 0.0093, 0.4389], ["In", 0.2256, 0.2268, 0.4458], ["Ga", 0.9929, 0.5081, 0.4644], ["In", 0.2305, 0.7259, 0.4308], ["Ga", 0.4611, 0.9957, 0.4302], ["In", 0.7622, 0.2756, 0.4417], ["Ga", 0.4888, 0.445, 0.4432], ["In", 0.788, 0.8051, 0.4444], ["As", 0.1033, 0.3823, 0.4084], ["As", 0.3652, 0.1377, 0.3913], ["As", 0.1074, 0.8702, 0.3933], ["As", 0.3876, 0.6024, 0.4002], ["As", 0.6189, 0.3722, 0.3932], ["As", 0.886, 0.1315, 0.3998], ["As", 0.6102, 0.8748, 0.3993], ["As", 0.8859, 0.6327, 0.4067], ["Ga", 0.0004, 0.2568, 0.3563], ["In", 0.2452, 0.9946, 0.3515], ["Ga", 0.9917, 0.7439, 0.3537], ["In", 0.2413, 0.4908, 0.356], ["Ga", 0.4987, 0.2497, 0.3515], ["In", 0.7477, 0.0013, 0.3551], ["Ga", 0.4995, 0.744, 0.3552], ["In", 0.7564, 0.5121, 0.3558], ["As", 0.1151, 0.125, 0.3097], ["As", 0.385, 0.375, 0.3097], ["As", 0.1151, 0.625, 0.3097], ["As", 0.385, 0.875, 0.3097], ["As", 0.6151, 0.125, 0.3097], ["As", 0.885, 0.375, 0.3097], ["As", 0.6151, 0.625, 0.3097], ["As", 0.885, 0.875, 0.3097], ["Ga", 0.0, 0.0, 0.2655], ["In", 0.25, 0.25, 0.2655], ["Ga", 0.0, 0.5, 0.2655], ["In", 0.25, 0.75, 0.2655], ["Ga", 0.5, 0.0, 0.2655], ["In", 0.75, 0.25, 0.2655], ["Ga", 0.5, 0.5, 0.2655], ["In", 0.75, 0.75, 0.2655], ["As", 0.1151, 0.375, 0.2212], ["As", 0.385, 0.125, 0.2212], ["As", 0.1151, 0.875, 0.2212], ["As", 0.385, 0.625, 0.2212], ["As", 0.6151, 0.375, 0.2212], ["As", 0.885, 0.125, 0.2212], ["As", 0.6151, 0.875, 0.2212], ["As", 0.885, 0.625, 0.2212], ["Ga", 0.0, 0.25, 0.177], ["In", 0.25, 0.0, 0.177], ["Ga", 0.0, 0.75, 0.177], ["In", 0.25, 0.5, 0.177], ["Ga", 0.5, 0.25, 0.177], ["In", 0.75, 0.0, 0.177], ["Ga", 0.5, 0.75, 0.177], ["In", 0.75, 0.5, 0.177], ["As", 0.1151, 0.125, 0.1327], ["As", 0.385, 0.375, 0.1327], ["As", 0.1151, 0.625, 0.1327], ["As", 0.385, 0.875, 0.1327], ["As", 0.6151, 0.125, 0.1327], ["As", 0.885, 0.375, 0.1327], ["As", 0.6151, 0.625, 0.1327], ["As", 0.885, 0.875, 0.1327], ["Ga", 0.0042, 0.0018, 0.0909], ["In", 0.2518, 0.2489, 0.085], ["Ga", 0.0047, 0.4999, 0.0887], ["In", 0.2504, 0.7487, 0.0881], ["Ga", 0.5002, 0.0066, 0.0872], ["In", 0.7465, 0.2521, 0.0888], ["Ga", 0.4998, 0.5002, 0.0877], ["In", 0.7474, 0.7521, 0.0901], ["As", 0.1126, 0.3766, 0.04], ["As", 0.3984, 0.1344, 0.037], ["As", 0.1273, 0.8902, 0.0439], ["As", 0.3822, 0.6255, 0.0427], ["As", 0.6293, 0.3905, 0.0446], ["As", 0.8888, 0.1227, 0.0502], ["As", 0.6311, 0.8911, 0.0463], ["As", 0.8938, 0.639, 0.048], ["Ga", 0.9804, 0.2472, 0.002], ["In", 0.2899, 0.9734, 0.9963], ["Ga", 0.9863, 0.7876, 0.0059], ["In", 0.2544, 0.4924, 0.9952], ["Ga", 0.5157, 0.2818, 0.9963], ["In", 0.7721, 0.0067, 0.9988], ["Ga", 0.5199, 0.7539, 0.0093], ["In", 0.805, 0.4907, 0.0029], ["O", 0.9837, 0.0762, 0.5312], ["Zr", 0.7366, 0.0896, 0.7406], ["O", 0.556, 0.0464, 0.7702], ["Zr", 0.8352, 0.5552, 0.8861], ["O", 0.8868, 0.8798, 0.9757], ["O", 0.2821, 0.7233, 0.8533], ["O", 0.6814, 0.6512, 0.9078], ["O", 0.5291, 0.2573, 0.6647], ["O", 0.2476, 0.7626, 0.4946], ["O", 0.5229, 0.678, 0.7586], ["O", 0.548, 0.2578, 0.827], ["O", 0.5178, 0.0355, 0.6514], ["O", 0.0983, 0.6281, 0.4748], ["O", 0.467, 0.4321, 0.7108], ["Zr", 0.3123, 0.5573, 0.5903], ["O", 0.639, 0.2514, 0.487], ["Zr", 0.7171, 0.3104, 0.8256], ["Si", 0.1357, 0.6974, 0.5164], ["O", 0.4524, 0.8885, 0.8082], ["O", 0.9249, 0.0671, 0.8958], ["O", 0.6557, 0.7396, 0.6992], ["Si", 0.5052, 0.2114, 0.4883], ["O", 0.7261, 0.8662, 0.4971], ["O", 0.1182, 0.96, 0.5893], ["Zr", 0.0239, 0.3373, 0.8493], ["O", 0.0778, 0.487, 0.6535], ["Zr", 0.2221, 0.442, 0.7671], ["Zr", 0.5882, 0.9186, 0.5299], ["O", 0.4068, 0.4455, 0.5538], ["O", 0.0867, 0.6733, 0.7002], ["Zr", 0.6657, 0.6237, 0.7941], ["O", 0.4489, 0.6471, 0.6865], ["O", 0.7102, 0.0622, 0.5351], ["O", 0.0627, 0.4132, 0.7532], ["O", 0.9973, 0.8366, 0.7458], ["O", 0.7135, 0.478, 0.9496], ["Zr", 0.9172, 0.7948, 0.7986], ["Zr", 0.7633, 0.0386, 0.8544], ["Zr", 0.0085, 0.8227, 0.5933], ["O", 0.6191, 0.6596, 0.9834], ["Si", 0.5607, 0.9708, 0.8115], ["O", 0.8597, 0.333, 0.9842], ["O", 0.6628, 0.1714, 0.6096], ["O", 0.4961, 0.5365, 0.9323], ["Si", 0.0034, 0.1721, 0.9136], ["O", 0.4273, 0.3013, 0.4622], ["Si", 0.3945, 0.5209, 0.6835], ["O", 0.5297, 0.5235, 0.4866], ["O", 0.4321, 0.3446, 0.8978], ["O", 0.9146, 0.9243, 0.4668], ["O", 0.5017, 0.0512, 0.9318], ["O", 0.2606, 0.5233, 0.7034], ["O", 0.5001, 0.0755, 0.4772], ["O", 0.4824, 0.2251, 0.5368], ["O", 0.339, 0.9169, 0.6305], ["O", 0.7097, 0.1956, 0.8798], ["O", 0.2918, 0.8149, 0.7659], ["Si", 0.771, 0.792, 0.718], ["O", 0.1108, 0.1984, 0.8842], ["O", 0.9449, 0.5352, 0.9364], ["O", 0.6757, 0.8928, 0.819], ["O", 0.6949, 0.1213, 0.6855], ["O", 0.3543, 0.1438, 0.8733], ["Zr", 0.0126, 0.2527, 0.7585], ["O", 0.2768, 0.4932, 0.9338], ["O", 0.868, 0.8901, 0.5772], ["O", 0.0602, 0.8655, 0.6611], ["O", 0.7822, 0.6764, 0.8385], ["Zr", 0.2096, 0.8436, 0.8915], ["Zr", 0.1472, 0.5988, 0.8429], ["O", 0.6761, 0.4158, 0.68], ["O", 0.2367, 0.1601, 0.5793], ["O", 0.4485, 0.8714, 0.9803], ["Zr", 0.6378, 0.785, 0.8717], ["Si", 0.6199, 0.5801, 0.944], ["O", 0.3906, 0.4807, 0.6379], ["O", 0.5968, 0.2715, 0.7412], ["O", 0.6504, 0.6143, 0.6131], ["Si", 0.1571, 0.5836, 0.6728], ["O", 0.5321, 0.8128, 0.6311], ["Zr", 0.6668, 0.2265, 0.5542], ["Zr", 0.3816, 0.7236, 0.8025], ["O", 0.7521, 0.1332, 0.8042], ["O", 0.1281, 0.0854, 0.4659], ["O", 0.04, 0.164, 0.9604], ["Zr", 0.0305, 0.5018, 0.5953], ["Zr", 0.3034, 0.2976, 0.5569], ["Si", 0.572, 0.7207, 0.5983], ["O", 0.3998, 0.3763, 0.9784], ["O", 0.9659, 0.4844, 0.5249], ["O", 0.919, 0.7235, 0.9076], ["O", 0.0989, 0.2131, 0.8091], ["O", 0.1643, 0.4303, 0.8294], ["O", 0.0418, 0.7024, 0.8167], ["Si", 0.6007, 0.1445, 0.6518], ["O", 0.8506, 0.4125, 0.4692], ["Zr", 0.3676, 0.956, 0.7495], ["Zr", 0.563, 0.5224, 0.5434], ["O", 0.7537, 0.4093, 0.8756], ["Zr", 0.9144, 0.8964, 0.9134], ["O", 0.7402, 0.9068, 0.8984], ["O", 0.5738, 0.0428, 0.8528], ["Si", 0.2474, 0.1348, 0.706], ["Zr", 0.4548, 0.2147, 0.7756], ["Zr", 0.5085, 0.1882, 0.8893], ["Zr", 0.8558, 0.9713, 0.5253], ["Si", 0.5715, 0.3438, 0.6998], ["O", 0.1285, 0.6649, 0.9009], ["Si", 0.836, 0.4312, 0.5194], ["O", 0.2304, 0.9939, 0.7115], ["O", 0.7647, 0.9223, 0.7334], ["O", 0.1832, 0.6199, 0.5521], ["O", 0.684, 0.4629, 0.7975], ["O", 0.1984, 0.4169, 0.5825], ["Zr", 0.7574, 0.2798, 0.9334], ["Zr", 0.1939, 0.9829, 0.643], ["Si", 0.4523, 0.9262, 0.9339], ["O", 0.6339, 0.7823, 0.5617], ["Zr", 0.718, 0.4629, 0.6243], ["O", 0.224, 0.2439, 0.5085], ["Zr", 0.2237, 0.115, 0.8399], ["O", 0.0677, 0.6913, 0.9742], ["O", 0.2747, 0.9706, 0.521], ["O", 0.8983, 0.9142, 0.8403], ["O", 0.338, 0.903, 0.4456], ["O", 0.5877, 0.2607, 0.9476], ["Si", 0.3319, 0.8765, 0.4939], ["O", 0.0482, 0.7901, 0.5334], ["O", 0.5002, 0.8332, 0.9029], ["O", 0.7897, 0.7167, 0.7603], ["O", 0.4578, 0.8394, 0.5053], ["O", 0.3346, 0.0876, 0.7936], ["O", 0.8973, 0.3128, 0.811], ["O", 0.9894, 0.6585, 0.603], ["O", 0.8835, 0.1662, 0.7364], ["O", 0.2208, 0.1424, 0.6585], ["O", 0.7357, 0.519, 0.53], ["O", 0.155, 0.2102, 0.7291], ["O", 0.2676, 0.5897, 0.7923], ["Si", 0.5228, 0.7359, 0.7129], ["O", 0.4734, 0.8622, 0.7157], ["O", 0.7792, 0.1288, 0.9565], ["O", 0.502, 0.9751, 0.5771], ["Si", 0.4015, 0.4335, 0.9317], ["O", 0.3778, 0.1469, 0.7217], ["O", 0.9814, 0.5103, 0.8582], ["Si", 0.0201, 0.6499, 0.9313], ["O", 0.2268, 0.6407, 0.6361], ["O", 0.8107, 0.307, 0.5387], ["Zr", 0.1533, 0.081, 0.5345], ["O", 0.9287, 0.2867, 0.9033], ["O", 0.3096, 0.9318, 0.9317], ["O", 0.546, 0.6788, 0.8342], ["O", 0.8757, 0.7663, 0.6874], ["Si", 0.0103, 0.7898, 0.6998], ["O", 0.1855, 0.9557, 0.8502], ["O", 0.0785, 0.8896, 0.9229], ["O", 0.6228, 0.39, 0.5813], ["O", 0.4656, 0.6496, 0.5765], ["O", 0.8756, 0.4425, 0.6088], ["Si", 0.4723, 0.9371, 0.6222], ["O", 0.3392, 0.3322, 0.7786]]}, "structure_after_r2scan": {"lattice_angstrom": [[11.782, 0.0, 0.0], [0.0, 11.782, 0.0], [0.0, 0.0, 33.287]], "sites_fractional": [["Ga", 0.0194, 0.0068, 0.4391], ["In", 0.2336, 0.2222, 0.4483], ["Ga", 0.9938, 0.5007, 0.4506], ["In", 0.2465, 0.7365, 0.4228], ["Ga", 0.4639, 0.9915, 0.4287], ["In", 0.7708, 0.2744, 0.4467], ["Ga", 0.4916, 0.433, 0.444], ["In", 0.7904, 0.7985, 0.4425], ["As", 0.1116, 0.3725, 0.4058], ["As", 0.366, 0.1352, 0.3912], ["As", 0.104, 0.8698, 0.3913], ["As", 0.397, 0.5988, 0.3992], ["As", 0.6247, 0.3621, 0.395], ["As", 0.8877, 0.1321, 0.4012], ["As", 0.6131, 0.8713, 0.3987], ["As", 0.8841, 0.6292, 0.4029], ["Ga", 0.0006, 0.254, 0.3558], ["In", 0.2446, 0.9946, 0.3511], ["Ga", 0.9908, 0.7416, 0.352], ["In", 0.2448, 0.4926, 0.3557], ["Ga", 0.499, 0.2478, 0.3517], ["In", 0.7486, 0.0024, 0.3556], ["Ga", 0.501, 0.7438, 0.3544], ["In", 0.7513, 0.5064, 0.3551], ["As", 0.1151, 0.125, 0.3097], ["As", 0.385, 0.375, 0.3097], ["As", 0.1151, 0.625, 0.3097], ["As", 0.385, 0.875, 0.3097], ["As", 0.6151, 0.125, 0.3097], ["As", 0.885, 0.375, 0.3097], ["As", 0.6151, 0.625, 0.3097], ["As", 0.885, 0.875, 0.3097], ["Ga", 0.0, 0.0, 0.2655], ["In", 0.25, 0.25, 0.2655], ["Ga", 0.0, 0.5, 0.2655], ["In", 0.25, 0.75, 0.2655], ["Ga", 0.5, 0.0, 0.2655], ["In", 0.75, 0.25, 0.2655], ["Ga", 0.5, 0.5, 0.2655], ["In", 0.75, 0.75, 0.2655], ["As", 0.1151, 0.375, 0.2212], ["As", 0.385, 0.125, 0.2212], ["As", 0.1151, 0.875, 0.2212], ["As", 0.385, 0.625, 0.2212], ["As", 0.6151, 0.375, 0.2212], ["As", 0.885, 0.125, 0.2212], ["As", 0.6151, 0.875, 0.2212], ["As", 0.885, 0.625, 0.2212], ["Ga", 0.0, 0.25, 0.177], ["In", 0.25, 0.0, 0.177], ["Ga", 0.0, 0.75, 0.177], ["In", 0.25, 0.5, 0.177], ["Ga", 0.5, 0.25, 0.177], ["In", 0.75, 0.0, 0.177], ["Ga", 0.5, 0.75, 0.177], ["In", 0.75, 0.5, 0.177], ["As", 0.1151, 0.125, 0.1327], ["As", 0.385, 0.375, 0.1327], ["As", 0.1151, 0.625, 0.1327], ["As", 0.385, 0.875, 0.1327], ["As", 0.6151, 0.125, 0.1327], ["As", 0.885, 0.375, 0.1327], ["As", 0.6151, 0.625, 0.1327], ["As", 0.885, 0.875, 0.1327], ["Ga", 0.0073, 0.9986, 0.0913], ["In", 0.2532, 0.2461, 0.0852], ["Ga", 0.0059, 0.4941, 0.0888], ["In", 0.2524, 0.7468, 0.0885], ["Ga", 0.4958, 0.0061, 0.0892], ["In", 0.7427, 0.2591, 0.0886], ["Ga", 0.5039, 0.4985, 0.087], ["In", 0.7509, 0.7447, 0.0903], ["As", 0.1098, 0.3668, 0.0387], ["As", 0.398, 0.1291, 0.0385], ["As", 0.1295, 0.8879, 0.0449], ["As", 0.3783, 0.6196, 0.0423], ["As", 0.6409, 0.4034, 0.0427], ["As", 0.8899, 0.1244, 0.0528], ["As", 0.6165, 0.8776, 0.0506], ["As", 0.8891, 0.6199, 0.0477], ["Ga", 0.983, 0.2304, 0.9997], ["In", 0.287, 0.972, 0.9954], ["Ga", 0.99, 0.771, 0.0124], ["In", 0.2545, 0.4828, 0.9954], ["Ga", 0.522, 0.2794, 0.0028], ["In", 0.7676, 0.9881, 0.0119], ["Ga", 0.5087, 0.7511, 0.0082], ["In", 0.8371, 0.4805, 0.9903], ["O", 0.9837, 0.0663, 0.5259], ["Zr", 0.7318, 0.0803, 0.7398], ["O", 0.5431, 0.0338, 0.7669], ["Zr", 0.8151, 0.5506, 0.8869], ["O", 0.8828, 0.8661, 0.9881], ["O", 0.2637, 0.7269, 0.8523], ["O", 0.6643, 0.6526, 0.9075], ["O", 0.5364, 0.2477, 0.663], ["O", 0.2466, 0.7476, 0.4872], ["O", 0.524, 0.6755, 0.7573], ["O", 0.5405, 0.2519, 0.8239], ["O", 0.5017, 0.0284, 0.6479], ["O", 0.0927, 0.6022, 0.474], ["O", 0.4648, 0.417, 0.7117], ["Zr", 0.3141, 0.5394, 0.5894], ["O", 0.6371, 0.2419, 0.4873], ["Zr", 0.7051, 0.3114, 0.8201], ["Si", 0.1438, 0.6747, 0.5123], ["O", 0.4395, 0.8805, 0.807], ["O", 0.9152, 0.0609, 0.8918], ["O", 0.6583, 0.735, 0.6971], ["Si", 0.5043, 0.1997, 0.489], ["O", 0.7292, 0.851, 0.4961], ["O", 0.1111, 0.9528, 0.5826], ["Zr", 0.0071, 0.3377, 0.8475], ["O", 0.0822, 0.4689, 0.658], ["Zr", 0.2181, 0.4357, 0.7689], ["Zr", 0.589, 0.9023, 0.5282], ["O", 0.4109, 0.4218, 0.5555], ["O", 0.0909, 0.6702, 0.6962], ["Zr", 0.6639, 0.6195, 0.7922], ["O", 0.4574, 0.6319, 0.6851], ["O", 0.7102, 0.0468, 0.5338], ["O", 0.0649, 0.4059, 0.7486], ["O", 0.0164, 0.8458, 0.7372], ["O", 0.7169, 0.4858, 0.9453], ["Zr", 0.9247, 0.8131, 0.7863], ["Zr", 0.7658, 0.0303, 0.8481], ["Zr", 0.0156, 0.8041, 0.59], ["O", 0.6129, 0.661, 0.9839], ["Si", 0.5518, 0.9581, 0.808], ["O", 0.8561, 0.307, 0.9806], ["O", 0.6629, 0.1498, 0.6088], ["O", 0.493, 0.5268, 0.9355], ["Si", 0.0009, 0.1624, 0.9089], ["O", 0.4253, 0.29, 0.4632], ["Si", 0.397, 0.5081, 0.6836], ["O", 0.5314, 0.5082, 0.4879], ["O", 0.446, 0.3274, 0.9029], ["O", 0.9153, 0.916, 0.4644], ["O", 0.4835, 0.0478, 0.9264], ["O", 0.2651, 0.5182, 0.704], ["O", 0.4988, 0.0649, 0.4768], ["O", 0.4842, 0.2086, 0.5376], ["O", 0.3301, 0.9086, 0.6236], ["O", 0.7012, 0.1844, 0.8793], ["O", 0.289, 0.7937, 0.7619], ["Si", 0.7754, 0.7833, 0.7155], ["O", 0.1066, 0.193, 0.8803], ["O", 0.9407, 0.5328, 0.9386], ["O", 0.6652, 0.8779, 0.8135], ["O", 0.684, 0.0907, 0.6843], ["O", 0.3468, 0.1452, 0.8624], ["Zr", 0.0016, 0.2506, 0.755], ["O", 0.2777, 0.4728, 0.9342], ["O", 0.8753, 0.8723, 0.5734], ["O", 0.0648, 0.8614, 0.6537], ["O", 0.7635, 0.6647, 0.8402], ["Zr", 0.1854, 0.846, 0.8902], ["Zr", 0.1268, 0.6022, 0.8416], ["O", 0.6752, 0.4061, 0.6835], ["O", 0.2413, 0.1286, 0.5815], ["O", 0.443, 0.8719, 0.9784], ["Zr", 0.631, 0.7792, 0.8686], ["Si", 0.6149, 0.5799, 0.9451], ["O", 0.3948, 0.4654, 0.6383], ["O", 0.5945, 0.2537, 0.7406], ["O", 0.6495, 0.6016, 0.6133], ["Si", 0.1607, 0.5716, 0.6727], ["O", 0.524, 0.8008, 0.629], ["Zr", 0.6677, 0.2105, 0.5541], ["Zr", 0.3739, 0.7137, 0.8048], ["O", 0.7391, 0.1355, 0.8007], ["O", 0.1359, 0.0771, 0.4647], ["O", 0.0325, 0.1473, 0.9562], ["Zr", 0.025, 0.4797, 0.6], ["Zr", 0.3055, 0.2779, 0.5615], ["Si", 0.5705, 0.7068, 0.5976], ["O", 0.4035, 0.3652, 0.9815], ["O", 0.9692, 0.4579, 0.5403], ["O", 0.8972, 0.7301, 0.9166], ["O", 0.0847, 0.216, 0.8066], ["O", 0.1448, 0.4316, 0.8275], ["O", 0.0288, 0.7111, 0.8147], ["Si", 0.5959, 0.128, 0.6504], ["O", 0.8719, 0.4119, 0.4725], ["Zr", 0.3585, 0.9338, 0.7458], ["Zr", 0.5667, 0.5033, 0.5444], ["O", 0.7436, 0.4135, 0.8671], ["Zr", 0.8892, 0.9083, 0.9276], ["O", 0.749, 0.8968, 0.8899], ["O", 0.5709, 0.0299, 0.8488], ["Si", 0.2415, 0.136, 0.7029], ["Zr", 0.441, 0.2025, 0.7723], ["Zr", 0.4991, 0.1752, 0.882], ["Zr", 0.8564, 0.9591, 0.5235], ["Si", 0.5702, 0.3304, 0.7005], ["O", 0.1067, 0.6704, 0.8995], ["Si", 0.8473, 0.4187, 0.5234], ["O", 0.2461, 0.9936, 0.7031], ["O", 0.7777, 0.9113, 0.734], ["O", 0.2098, 0.6046, 0.5459], ["O", 0.6714, 0.4574, 0.7891], ["O", 0.2009, 0.3978, 0.5845], ["Zr", 0.7581, 0.2185, 0.9358], ["Zr", 0.1956, 0.9984, 0.6329], ["Si", 0.4405, 0.9201, 0.9309], ["O", 0.6341, 0.7694, 0.5615], ["Zr", 0.7129, 0.4484, 0.6271], ["O", 0.229, 0.2289, 0.512], ["Zr", 0.2096, 0.1119, 0.8322], ["O", 0.067, 0.6885, 0.9749], ["O", 0.2735, 0.9519, 0.5184], ["O", 0.8908, 0.9447, 0.8187], ["O", 0.3431, 0.8934, 0.4432], ["O", 0.6095, 0.2368, 0.9598], ["Si", 0.3331, 0.8597, 0.4914], ["O", 0.0594, 0.7662, 0.5317], ["O", 0.4949, 0.8292, 0.9009], ["O", 0.797, 0.7082, 0.7578], ["O", 0.4587, 0.8223, 0.503], ["O", 0.3176, 0.0734, 0.7853], ["O", 0.8876, 0.3142, 0.8066], ["O", 0.9981, 0.6411, 0.6038], ["O", 0.8702, 0.166, 0.7322], ["O", 0.2096, 0.1545, 0.6562], ["O", 0.7401, 0.502, 0.5314], ["O", 0.1366, 0.1813, 0.7292], ["O", 0.26, 0.5837, 0.7944], ["Si", 0.5248, 0.7264, 0.7112], ["O", 0.4711, 0.8511, 0.7115], ["O", 0.7856, 0.0595, 0.9551], ["O", 0.5012, 0.9617, 0.5742], ["Si", 0.4053, 0.419, 0.9347], ["O", 0.3662, 0.1768, 0.7173], ["O", 0.9684, 0.5105, 0.8595], ["Si", 0.0056, 0.656, 0.9331], ["O", 0.2275, 0.6216, 0.6339], ["O", 0.8112, 0.2886, 0.5353], ["Zr", 0.1529, 0.0633, 0.5323], ["O", 0.9205, 0.2754, 0.9011], ["O", 0.2972, 0.9221, 0.9297], ["O", 0.536, 0.6714, 0.8321], ["O", 0.8808, 0.7613, 0.6846], ["Si", 0.0184, 0.7881, 0.6927], ["O", 0.1677, 0.9566, 0.8477], ["O", 0.0549, 0.8952, 0.9224], ["O", 0.6274, 0.3715, 0.5822], ["O", 0.4682, 0.6317, 0.5753], ["O", 0.8707, 0.4236, 0.6166], ["Si", 0.4652, 0.9251, 0.6188], ["O", 0.3276, 0.3202, 0.7837]]}, "definitions": "The barrier for holes is the channel's valence edge less the insulator's, and that for electrons is the insulator's conduction edge less the channel's. By our own rule, the glass's valence edge passes over one filled level for every 20 anions, which in oxides usually puts it 0.2 to 0.7 eV under the highest, and with nitrogen can put it further. Its conduction edge passes over up to as many empty levels that are spread over fewer than ten atoms.", "run_times": ["r²SCAN and HSE06 on the channel's crystal in our DFT code (8 atoms): 279 s on 16 vCPUs (AMD EPYC).", "melt, quench and vibrations of the glass with PET-MAD, 6 runs (105 atoms): 1,181 to 1,304 s each on 4 vCPUs (Intel Xeon).", "r²SCAN relaxation of the glass in our DFT code, 6 runs (105 atoms): 92 to 478 s each on 16 vCPUs (AMD EPYC, Intel Xeon).", "levels of the glass in our DFT code, once with HSE06 and twice with dielectric-dependent PBE0, 6 runs (105 atoms): 206 to 408 s each on 16 vCPUs (AMD EPYC, Intel Xeon).", "melt and quench of the insulator on the channel with PET-MAD, 10 runs (250 atoms): 950 to 1,869 s each on 16 vCPUs (AMD EPYC, Intel Xeon).", "r²SCAN relaxation of the stack in our DFT code, 10 runs (250 atoms): 314 to 780 s each on 16 vCPUs (AMD EPYC, Intel Xeon)."]}